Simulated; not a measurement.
{"formula": "LaNi12B6", "space_group": "Cmc2_1", "property": "sound speeds, the Debye temperature, and rough estimates of the thermal conductivity", "method": {"name": "Christoffel's equation for sound, starting from the crystal as relaxed in r²SCAN+D4", "program": "dft", "run_in": "r²SCAN+D4", "by_quantity": ["Debye temperature, longitudinal speed of sound, transverse speed of sound: r²SCAN+D4, from the elastic constants"], "in_general": "The elastic constants, from strained cells in the ground state's own method, give the speeds and the Debye temperature. Cahill's model gives the conductivity of a glass, and Slack's formula a rough one for the crystal, with no scattering calculated and the anharmonicity guessed from Poisson's ratio. In our test on 51 measured crystals, with r²SCAN's elastic constants, Slack's was typically off by a factor of 2.6, either way. The ground state's own program gives the stresses. Our own scripts fit the elastic constants to them, and apply the published formulas."}, "structure": {"cell": {"a": 9.509, "b": 7.328, "c": 10.964}, "sites": [["La", "4a", 0, 0.1675, -0.0008], ["Ni", "4a", 0, 0.2241, 0.3992], ["Ni", "4a", 0, 0.4297, 0.584], ["Ni", "8b", 0.1337, 0.0129, 0.2434], ["Ni", "8b", 0.1331, 0.3285, 0.7636], ["Ni", "8b", 0.1327, 0.3418, 0.225], ["Ni", "8b", 0.1816, 0.1887, 0.5623], ["Ni", "8b", 0.19, 0.4655, 0.4321], ["B", "4a", 0, 0.164, 0.6678], ["B", "4a", 0, 0.4861, 0.3373], ["B", "8b", 0.2057, 0.191, 0.3779], ["B", "8b", 0.2132, 0.464, 0.613]], "relaxed_in": "r²SCAN+D4", "starting_structure": "a measured one from the Crystallography Open Database"}, "values": {"longitudinal_sound_speed_of_a_polycrystal_in_km/s": 6.65, "shear_sound_speed_of_a_polycrystal_in_km/s": 3.63, "Debye_mean_of_the_sound_speeds_in_km/s": 4.05, "highest_sound_speed_in_any_direction_in_km/s": 6.83, "lowest_sound_speed_in_any_direction_in_km/s": 3.25, "acoustic_impedance_of_a_polycrystal_in_MRayl": 52.5, "Debye_temperature_from_the_elastic_constants_in_K": 558, "least_lattice_thermal_conductivity_at_300_K_by_Cahill's_model_in_W/(m_K)": 1.34, "lattice_thermal_conductivity_at_300_K_by_Slack's_formula_in_W/(m_K)": null}, "notes_on_the_results": {"notes": ["Sound, from the elastic constants by the DFT code's r²SCAN+D4: in a polycrystal 6.65 km/s lengthwise and 3.63 in shear, from a bulk modulus of 210 GPa, a shear modulus of 104 GPa and a density of 7.90 g/cm³. Its acoustic impedance is 52.5 MRayl.", "The three waves' speeds in km/s are 6.83, 3.75 and 3.25 along a; 6.83, 3.73 and 3.25 along b; 6.52, 3.75 and 3.73 along c. Over all directions they range from 3.25 to 6.83.", "Debye temperature: 558 K, from a mean speed of 4.05 km/s, which is over the single crystal's directions and weights the slowest waves most.", "Cahill's model gives 1.34 W/(m K) at 300 K for the conductivity that its lattice would have as a glass, which is roughly the least that it could have.", "In r²SCAN+D4 it is a metal, whose electrons carry and scatter heat, so Slack's estimate is left out.", "A scan of these strained cells with the program dftd4 found no sharp step in D4."]}, "run_times": {"this_calculation": ["r²SCAN+D4 relaxation in a fixed cell for the elastic constants, 7 runs (38 atoms, 600 k-points): from 18 min (4 steps) to 2.0 h (6 steps) on 16 vCPUs, summing to 6.3 h.", "dftd4, D4 dispersion coefficients under strain (38 atoms): 1 s on 4 vCPUs (AMD EPYC).", "Together these used 101 vCPU-hours."]}}